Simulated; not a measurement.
{"formula": "Ba2Mg2B2TeO10", "space_group": "Cmce", "property": "large polarons", "method": {"name": "r²SCAN, by Fröhlich's model and Feynman's solution of it, from the band masses, the Born charges and the vibrations at Γ", "program": "dft", "known_error": "In our tests on six simple semiconductors and halides, the electrons' coupling lay within 20% of the value that follows from measurements in five (listed by Devreese, arXiv:cond-mat/0004497) and was half of it in CuCl (whose measured phonon we took from memory), and holes, edges of d or f bands and compounds of Pb, Bi or Po weren't tested."}, "notes": ["Spin–orbit coupling is left out. Where an edge is made of the levels of Te, other than s levels, it can change that carrier's mass severalfold, and the other values change with the mass.", "Masses are in electron masses, at the polar phonons' energy from each band edge, and α is the Fröhlich coupling. The model leaves out short-range forces, which can trap a carrier whatever its α.", "Here k is in the reciprocal vectors of the cell that is given.", "The remaining notes are on the crystal's structure and ground state.", "The gap in r²SCAN is typically 20 to 30% too narrow, by our tests."], "caution": "Some of these results are doubtful; see the notes after them.", "structure": {"cell": {"a": 6.184, "b": 10.406, "c": 12.959}, "sites": [["Ba", "8f", 0, 0.1628, 0.435], ["Mg", "8e", 0.25, 0.4138, 0.25], ["B", "8f", 0, 0.1611, 0.1976], ["Te", "4a", 0, 0, 0], ["O", "8f", 0, 0.0495, 0.2525], ["O", "8f", 0, 0.1582, 0.0891], ["O", "8f", 0, 0.2209, 0.7427], ["O", "16g", 0.2203, 0.079, 0.9185]], "relaxed_in": "r²SCAN", "starting_structure": "a calculated one from the Open Quantum Materials Database"}, "values": {"electron_frohlich_coupling": 2.89, "electron_polaron_binding_meV": 168, "electron_polaron_mass_m_e": 1.2, "hole_frohlich_coupling": 8.53, "hole_polaron_binding_meV": null, "hole_polaron_mass_m_e": null, "mean_longitudinal_polar_phonon_meV": 56}, "ground_state": {"method": "r²SCAN", "program": "dft", "energy_above_hull_meV_per_atom": 0, "magnetic_order": "none"}, "notes_on_the_results": {"notes": ["ε∞ is 3.24 and ε₀ is 10.8, and 1/ε∞ − 1/ε₀, as a mean over directions, is 0.216. The longitudinal polar modes that screen most lie between 19 and 153 meV. One mean stands for them only roughly.", "Electrons, at Γ: the conductivity mass is 0.66, and α uses ⟨√m⟩² = 0.66. Summed over the polar modes, α is 2.89, and with a mean phonon of 56 meV the length √(ħ/2mω) is 10.2 Å. The polaron is bound by 168 meV, and its mass is 1.2.", "Holes, at the zone-boundary point k = (0, 1, 0): the conductivity mass is 4.1, and α uses ⟨√m⟩² = 5.9. Summed over the polar modes, α is 8.53, and with a mean phonon of 57 meV the length √(ħ/2mω) is 3.4 Å. The polaron is bound by 605 meV, and its mass is 1000. With the band's anisotropy, the coupling is taken to add to the polaron's mass as α = 11.67 would in a round band. By direction and band, the masses run from about 1.8 to 16 or more, so one mass stands for them only roughly. The polaron's binding and mass count as no value, since so strongly coupled a carrier may well trap itself and hop, which a large polaron's model doesn't describe."]}, "run_times": {"this_property": ["r²SCAN DFPT Γ-point phonons, permittivity and Born charges with their ground state (34 atoms, 24 k-points, further k-points of its own for the field's response): 1.9 min on 16 vCPUs (AMD EPYC).", "r²SCAN single point with band energies, 2 runs (34 atoms, 24 k-points, bands at 56 k-points): 15 to 19 s each on 16 vCPUs (AMD EPYC).", "Together these used 39 vCPU-minutes."]}}